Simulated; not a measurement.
{"formula": "TiTa2Ir", "space_group": "P4_2/mmc", "property": "magnetic moments under pressure", "method": {"name": "r²SCAN, from cells of slightly less and more volume with the shape and atoms relaxed, at 0 K", "program": "dft", "known_error": "In our tests of r²SCAN on three strongly magnetic metals, the net moment's fall with pressure was within 12% of the measured one in two of them, but three times too small in YFe₂, and in 29 crystals whose d ln m/d ln V was 1 or more, another meta-GGA found no magnetic order in half, and typically differed by a factor of two in the rest."}, "notes": ["The values leave out spin–orbit coupling."], "caution": "Some of these results are doubtful; see the notes after them.", "values": {"log_moment_slope_with_log_volume": 1.33, "hydrostatic_bulk_modulus_GPa": 232}, "structure": {"cell": {"a": 5.106, "c": 5.08}, "sites": [["Ti", "2e", 0, 0, 0.25], ["Ta", "4k", 0.2505, 0.5, 0.5], ["Ir", "2c", 0, 0.5, 0]], "relaxed_in": "r²SCAN", "starting_structure": "a calculated one from the Open Quantum Materials Database"}, "ground_state": {"method": "r²SCAN", "program": "dft", "energy_above_hull_meV_per_atom": 1, "magnetic_order": "antiferromagnetic", "kind_of_order_is_decided_in_this_method": false}, "notes_on_the_results": {"notes": ["With 2% less and more volume (steps of 0.02 in ln V), and the shape and atoms relaxed, in the same magnetic order, the pressure changes by +4.84 and −4.44 GPa, which is a bulk modulus of 232 GPa. Each 1% of volume changes a by 0.32% and c by 0.35%.", "The integral of the spin density's size, which is 0.13 μB per atom, changes by −2.67% when squeezed and by +2.64% when stretched, so d ln m/d ln V is 1.33.", "Its elastic constants didn't settle whether the structure is mechanically stable, and these results are for it with its symmetry kept.", "The remaining notes are on the crystal's structure and ground state.", "The magnetic order is undecided, since the lowest states are too close to rank with confidence. DFT often gives a metal weak moments that the real one lacks, so this one's may not be real."]}, "run_times": {"this_property": ["r²SCAN relaxation in a fixed cell, 5 runs (16 atoms, 320 k-points, spin-polarised): from 25 s to 38 s (both of those: 3 steps) on 16 vCPUs, summing to 2.5 min."]}}